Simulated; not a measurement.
{"formula": "CuIn8", "space_group": "I4/mmm", "property": "electric field gradients and quadrupole couplings", "method": {"name": "r²SCAN", "program": "dft", "known_error": "In our tests on 74 crystals, 83 quadrupole couplings of various elements lay typically 10% from the measured ones, and within 25% four times in five, though small ones can be far off."}, "notes": ["Spin–orbit coupling is left out, which can move the gradients at and beside In. In our tests it moved some heavy elements' by next to nothing, and Bi's in Bi₂Se₃ by over half."], "caution": "Some of these results are doubtful; see the notes after them.", "structure": {"cell": {"a": 9.79, "c": 4.531}, "sites": [["Cu", "2a", 0, 0, 0], ["In", "8h", 0.3427, 0.3427, 0], ["In", "8i", 0.3229, 0, 0]], "relaxed_in": "r²SCAN", "starting_structure": "a calculated one from the Alexandria database"}, "values": {"sites": null}, "ground_state": {"method": "r²SCAN", "program": "dft", "energy_above_hull_meV_per_atom": 110, "magnetic_order": "none"}, "notes_on_the_results": {"notes": ["The gradients are for atoms at rest. Vzz is the tensor's principal value of largest size, in 10²¹ V/m², and η its asymmetry. C_Q is the size of eQVzz/h, for ⁶³Cu, which has spin 3/2 and Q = −220 mb (Stone, IAEA, INDC(NDS)-0833, 2021). A site's number counts its element's sites in the structure's order. None is given as a value, since a gradient at Cu didn't settle.", "The gradient at Cu didn't settle, since its Vzz of about −0.08 changes by 0.07 on a coarser mesh of k-points.", "Vzz at other sites: In1 −1.02 (with η = 0.97, so of unsure sign), In2 +1.27.", "At another element's site that isn't called unsure, a coarser mesh of k-points may change the gradient by up to a quarter, or by 0.04 × 10²¹ V/m² where it is small."]}, "run_times": {"this_property": ["r²SCAN single point with electric field gradients, 2 runs (9 atoms): 5 s (1,029 k-points) and 11 s (2,187 k-points) on 16 vCPUs (AMD EPYC)."]}}